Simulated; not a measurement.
{"property": "core-level binding energies and their shifts (XPS)", "surface": "amorphous SiO₂ with 4.1 OH per nm²", "species": "What this step leaves on the surface.", "step": "Condensation, on amorphous SiO₂ with 4.1 OH per nm²: first HfCl₄ binds at O–H and loses Cl as HCl; then H₂O replaces the grafted group's Cl with OH, releasing HCl (three times); and in this step the grafted group loses OH as H₂O to another O–H", "equation": "O–H* + O–Hf(OH)₃* → (O)₂Hf(OH)₂* + H₂O", "notation": "A star marks what is bound to the surface. The atoms before a grafted atom count the surface's hydrogens that its ligands have taken, and it may be bonded to more.", "molecules": ["HfCl₄, hafnium tetrachloride", "H₂O, water"], "series": ["Core levels after a step on several surfaces: first HfCl₄ binds at X–H and loses Cl as HCl; then H₂O replaces the grafted group's Cl with OH, releasing HCl (three times); and in this step the grafted group loses OH as H₂O to another X–H, changing the surface", "Core levels after a step on amorphous SiO₂ with 4.1 OH per nm²: first MCl₄ binds at O–H and loses Cl as HCl; then H₂O replaces the grafted group's Cl with OH, releasing HCl (three times); and in this step the grafted group loses OH as H₂O to another O–H, changing the central atom M"], "slab": "The slab was cut from a glass that the learned potential PET-MAD-S 1.6 quenched from the melt, and that r²SCAN+rVV10 relaxed to zero stress. Its lower part is held, and the cut bonds there are capped with H or OH. That potential chose which silanols to condense, and annealed the top, and r²SCAN+rVV10 then chose among several forms. Here its cell has 62 O, 29 Si, 12 H and Hf in all, on 1.45 nm², which makes 0.69 of the added species per nm². This is one patch of 1.5 nm² of one glass, whose sites differ from each other and from other patches'. It has strained small rings, and hollows about 5 Å deep. The clean face is metastable, as a rearranged form of a slab of 101 atoms lies about 1.6 eV lower in r²SCAN+rVV10.", "definition": "A binding energy is the energy that takes one electron out of that atom's core shell, with the other electrons relaxed and the nuclei held, as in the main line of an X-ray photoelectron spectrum (XPS). It counts from the clean face's vacuum level, with the substrate's own lines held where they are on the clean face, as spectra are aligned in practice. A measured spectrum counts from the sample's Fermi level, and so lies several eV lower, so it's the distances between the lines here, the substrate's included, that compare with one. A shift is this line less the other, so that a positive one is a higher binding energy. Its initial-state part is the change in the depth of the shell's Kohn–Sham level without a hole, and its final-state part is the rest, which is negative where the hole is better screened. Satellites, multiplets and vibrations are left out.", "method": "Plane-wave PAW DFT in VASP 6.6.1, in r²SCAN, HSE06 and PBEsol, all on that one structure, with a cutoff of 450 eV, real-space projectors, Gaussian smearing of 0.05 eV, the Γ point, and the Coulomb kernel cut off across the vacuum. The PAW files are O, Si_GW, H and Hf_sv_GW. Each energy is the difference of two self-consistent total energies, with and without the hole (ΔSCF). The hole is spherical and has no spin, and the rest of the core is frozen. The runs have no spin. The electron leaves the slab. Our own classical correction turns the thin slab, with a hole in every cell, into a thick solid with one hole. It treats the hole as a charge in a layered dielectric (after Komsa and Pasquarello, Phys. Rev. Lett. 110, 095505, 2013), whose permittivity is the slab's own answer to a field in r²SCAN. With a hole the bands' fillings are held, with few or no empty bands, so VASP's warnings of too few bands and of their order are expected. The energy is minimised until a step gains under 3 meV, or for at most 16 steps (twice, if those still gain over 30), in PBEsol from the ground state's orbitals, and then in each other functional from the last one's. That aims at the state which grows out of the ground state, though where the hole pulls an empty level down, electrons can drift into it. Charges are Bader's, from critic2, and count the hole's own. They're only a rough guide to a shift, since a hole makes its atom's basin swell, and the border between two atoms of one element moves easily. So a species' gain of Bader electrons overstates what the hole draws from the slab, most of all where its atom is bonded to the surface. A bond here is a distance within about 0.4 Å of the sum of two covalent radii.", "scale": "The calculation gives only differences, so each functional is made to match one measured line of each element, which no shift depends on: Hf 4f7/2 at 14.2 eV from the Fermi level in hafnium (as given by the X-Ray Data Booklet), with HSE06 made to match r²SCAN on HfCl4 gas instead; O 1s at 539.9 eV in H2O gas (as given by Ozaki et al., 2016); Si 2p3/2 at 107.1 eV in SiH4 gas (our estimate from the 107.3 eV that Ozaki et al., 2016 give for Si 2p, which we take for the doublet's centre). ", "known_errors": "Our lab check was on OH, water and small molecules on oxides, half of them on TiO₂. r²SCAN missed 14 measured shifts between two lines of one element in one sample by 0.30 eV on average, or 11% of their mean size (HSE06 by 0.31 eV and PBEsol by 0.29 eV), and by 1.1 at most, and had the right sign in 14 of the 14 of 0.2 eV or more. It missed 4 distances between lines of unlike elements by 0.34 eV on average, or 0.16% (HSE06 by 0.26 eV and PBEsol by 0.53 eV), and by 0.5 at most. That met our own marks. It had no case like this one, with such a species on this sort of substrate, so these values' errors may be larger. A transition metal's own line in a compound is less sure: r²SCAN missed 6 measured shifts of Ti, Cr, Fe and Co between gases by 0.45 eV on average, or 18% (HSE06 by 0.30 eV). The scale of Hf is set in a metallic crystal, and carries over to other materials less well. On such scales r²SCAN's binding energies of gases were off from measurements by -0.1 to +0.1 eV for Sn, -1.2 to -0.3 eV for Ti, -1.1 to -0.3 eV for Cr, +0.3 to +0.4 eV for Fe and +0.2 to +0.9 eV for Co (at most 0.3%), and no other element was tested. A distance between such a line and another element's has that error too, and shifts between like compounds should be surer. On the molecules by which we chose the PAW files, r²SCAN's shifts differed on average from those of all-electron PySCF, whose whole core relaxes, by 0.04 eV for Hf (2%; 3 molecules; 0.25 eV in the final-state part alone), 0.03 eV for O (2%; 8 molecules; 0.05 eV in the final-state part alone) and 0.18 eV for Si (7%; 6 molecules; 0.11 eV in the final-state part alone). In tests on a few insulators and semiconductors, a line moved by 0.03 eV on average and 0.16 at most with the holes twice as far apart, at the same coverage (21 holes, in PBEsol); by 0.03 eV on average and 0.10 at most with a thicker slab (9 holes, in PBEsol); by 0.01 eV on average and 0.08 at most with a finer k-mesh (15 holes, in PBEsol); by 0.03 eV on average and 0.13 at most with a cutoff of 600 eV and exact projectors (9 holes, in r²SCAN). Between our thin slabs of one compound, the distance of the substrate's own lines from each other varies by up to about 0.4 eV (0.7 in SrTiO₃). No shift of a surface species from a free molecule was checked against measurements, and such a one also has the error of the face's vacuum level. The lines are for this coverage, and include the field of the species in the other cells. In three PBEsol tests outside metals, a quarter of the coverage moved a line by 0.14 to 0.37 eV, or 14 to 27% of the species' change to the vacuum level. A line also depends on its structure: bonds 0.02 Å shorter moved one molecule's Hf 4f by 0.22 eV.", "substrate": {"about": "Its own lines are of a hole on one atom near the clean slab's middle, which is only 5 Å under its outermost atoms, moved by their initial-state shifts to the mean of that element's atoms there.", "binding_energy_eV": {"Si 2p3/2": {"r²SCAN": 108.86, "HSE06": 108.91, "PBEsol": 108.59}, "O 1s": {"r²SCAN": 538.2, "HSE06": 538.17, "PBEsol": 538.16}}, "standard_deviation_of_those_atoms'_levels_in_r²SCAN_eV": {"Si": 0.18, "O": 0.16}, "electronic_permittivity_in_the_slab's_middle_in_r²SCAN": 2.3, "change_of_the_vacuum_level_from_the_clean_face's_in_r²SCAN_eV": -0.44}, "lines": [{"line": "Hf 4f7/2", "atom": "Hf1", "which_is": "Hf in H2HfO2, bonded to 2 O, and to 3 O of the surface", "atoms_like_it_with_itself": 1, "bond_lengths_ang": {"O": [1.9, 1.98], "surface O": [2.0, 2.03, 2.24]}, "height_over_the_clean_face's_outermost_heavy_atom_ang": 0.5, "binding_energy_eV": {"r²SCAN": 23.09, "HSE06": 23.11, "PBEsol": 22.71}, "shifts": [{"from": "free HfCl4's Hf bonded to 4 Cl", "eV": {"r²SCAN": -1.18, "HSE06": -1.16, "PBEsol": -1.17}, "initial-state_part_in_r²SCAN_eV": -1.06, "final-state_part_in_r²SCAN_eV": -0.12}], "in_r²SCAN": {"bader_charge_without_and_with_the_hole_e": [2.65, 2.85], "species'_gain_of_bader_electrons_with_the_hole": 0.46, "correction_for_the_hole's_images_already_included_eV": 2.4}}, {"line": "O 1s", "atom": "O2", "which_is": "O in H2HfO2, bonded to H and Hf", "atoms_like_it_with_itself": 2, "bond_lengths_ang": {"H": [0.95], "Hf": [1.9]}, "height_over_the_clean_face's_outermost_heavy_atom_ang": 2.2, "binding_energy_eV": {"r²SCAN": 537.96, "HSE06": 537.94, "PBEsol": 537.97}, "shifts": [{"from": "the substrate's own line", "eV": {"r²SCAN": -0.25, "HSE06": -0.23, "PBEsol": -0.19}, "initial-state_part_in_r²SCAN_eV": -0.4, "final-state_part_in_r²SCAN_eV": 0.15}, {"from": "free H2O's O bonded to 2 H", "eV": {"r²SCAN": -1.94, "HSE06": -1.96, "PBEsol": -1.93}, "initial-state_part_in_r²SCAN_eV": 0.46, "final-state_part_in_r²SCAN_eV": -2.4}], "in_r²SCAN": {"bader_charge_without_and_with_the_hole_e": [-1.29, null], "species'_gain_of_bader_electrons_with_the_hole": 0.21, "correction_for_the_hole's_images_already_included_eV": 2.55}}, {"line": "O 1s", "atom": "O3", "which_is": "surface O bonded to H and Si, and to Hf of the species", "atoms_like_it_with_itself": 1, "bond_lengths_ang": {"H": [0.97], "Si": [1.66], "species Hf": [2.24]}, "height_over_the_clean_face's_outermost_heavy_atom_ang": -0.7, "binding_energy_eV": {"r²SCAN": 539.67, "HSE06": 539.69, "PBEsol": 539.57}, "shifts": [{"from": "the substrate's own line", "eV": {"r²SCAN": 1.47, "HSE06": 1.52, "PBEsol": 1.41}, "initial-state_part_in_r²SCAN_eV": 1.04, "final-state_part_in_r²SCAN_eV": 0.43}], "in_r²SCAN": {"bader_charge_without_and_with_the_hole_e": [-1.44, null], "correction_for_the_hole's_images_already_included_eV": 2.28}}, {"line": "O 1s", "atom": "O4", "which_is": "surface O bonded to Si, and to Hf of the species", "atoms_like_it_with_itself": 2, "bond_lengths_ang": {"Si": [1.61], "species Hf": [2.0]}, "height_over_the_clean_face's_outermost_heavy_atom_ang": -0.3, "binding_energy_eV": {"r²SCAN": 537.18, "HSE06": 537.17, "PBEsol": 537.22}, "shifts": [{"from": "the substrate's own line", "eV": {"r²SCAN": -1.03, "HSE06": -1.0, "PBEsol": -0.94}, "initial-state_part_in_r²SCAN_eV": -0.67, "final-state_part_in_r²SCAN_eV": -0.36}], "in_r²SCAN": {"bader_charge_without_and_with_the_hole_e": [-1.48, -0.83], "range_of_the_like_atoms'_initial-state_shifts_from_this_one_eV": [0.0, 0.12], "correction_for_the_hole's_images_already_included_eV": 2.32}}], "agreement_of_the_functionals": {"shifts_whose_sign_they_agree_on": 5, "shifts_whose_sign_they_disagree_on": 0, "their_mean_span": "0.06 eV, or 5% of the shifts' mean size"}, "clean_face's_top_atoms'_binding_energies_in_r²SCAN_eV": ["O bonded to H and Si, 0.0 Å deep: 537.80", "O bonded to H and Si, 0.4 Å deep: 538.92", "O bonded to 2 Si, 2.8 Å deep: 538.15"], "structure": {"about": "In Å, with z along the outward normal. The atoms with lines are numbered, and the rest of the species and the slab's nearest atoms follow.", "cell_ang": [[12.048, 0.0, 0.0], [-0.184, 12.041, 0.0], [0.0, 0.0, 24.0]], "atoms": ["Hf1 0.00 0.00 0.00", "O2 -0.55 0.74 1.66", "O3 -1.47 1.21 -1.19", "O4 1.31 1.24 -0.86", "O 1.38 -1.33 0.49", "H 2.29 -1.13 0.74", "H -0.50 0.80 2.61", "H -2.11 0.56 -1.52", "Si 1.54 2.50 -1.84", "H 1.54 -2.72 -0.36", "Si -1.41 2.61 -2.07", "O -1.37 -1.33 -0.70", "O -1.72 2.05 -3.57", "O 0.09 3.21 -2.02", "O -2.50 3.58 -1.43", "O 1.63 -3.51 -0.95", "O 2.12 2.03 -3.31", "O 2.58 3.66 -1.29", "O -2.36 -1.34 -3.15", "Si -1.94 -2.29 -1.85", "H -2.54 4.54 -1.58"]}, "run_times": ["the ground state of a slab in VASP, in PBEsol and then r²SCAN and then HSE06, with its answer to a field (104 atoms): 1,453 s on 16 vCPUs (AMD EPYC).", "a core hole of a slab in VASP, in PBEsol and then r²SCAN and then HSE06, 4 runs (104 atoms): 548 to 846 s each on 16 vCPUs (AMD EPYC)."]}